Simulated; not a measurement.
{"formula": "CaRuO4", "space_group": "P-1", "property": "magnetic ordering temperature, exchange couplings and magnons", "method": {"name": "r²SCAN fit to collinear orders' energies, with a classical Monte Carlo", "program": "The DFT code and UppASD 6.0.2", "known_error": "On insulators in our tests, it came within a quarter of the measured ordering temperature for 8 of 17, and was mostly too high."}, "notes": ["These values belong to the calculated collinear order, which may well not be the real one, and another order would have others.", "The couplings are from the energies of collinear orders, with the relaxed crystal held. 25 runs were made, in cells of up to 48 atoms. The k-meshes have 36 to 80 points.", "The model leaves out anisotropy, which can hold a collinear order against a small gain.", "The Curie–Weiss temperature is much rougher than an ordering temperature, and can have the wrong sign where couplings compete.", "A coupling's neighbours are the number of such pairs that an atom of its first site has, on average.", "With the same couplings, quantum spins S would have mean-field and Curie–Weiss temperatures (S + 1)/S times as large as these classical ones.", "The remaining notes are on the crystal's structure and ground state.", "r²SCAN can choose the wrong magnetic order, or give one to a crystal that really has none."], "caution": "Some of these results are doubtful; see the notes after them.", "values": {"neel_temperature_K": null, "mean_field_temperature_K": null, "curie_weiss_temperature_K": -81, "model_keeps_the_order": false, "magnon_bandwidth_meV": null, "mean_spins_with_what_they_induce_μB": {"Ru": 2.0}, "chief_couplings": [{"pair": "Ru–Ru", "distance_Å": 3.2, "neighbours": 1, "spins": "parallel", "J_meV": -0.99}, {"pair": "Ru–Ru", "distance_Å": 3.9, "neighbours": 1, "spins": "opposed", "J_meV": 1.19}, {"pair": "Ru–Ru", "distance_Å": 4.1, "neighbours": 1, "spins": "opposed", "J_meV": -4.51}, {"pair": "Ru–Ru", "distance_Å": 4.32, "neighbours": 1, "spins": "opposed", "J_meV": -6.42}, {"pair": "Ru–Ru", "distance_Å": 5.06, "neighbours": 2, "spins": "opposed", "J_meV": -3.56}, {"pair": "Ru–Ru", "distance_Å": 5.33, "neighbours": 2, "spins": "parallel", "J_meV": -0.89}, {"pair": "Ru–Ru", "distance_Å": 5.77, "neighbours": 1, "spins": "parallel", "J_meV": -0.61}, {"pair": "Ru–Ru", "distance_Å": 6.62, "neighbours": 1, "spins": "parallel", "J_meV": -0.62}]}, "structure": {"cell": {"a": 5.057, "b": 5.333, "c": 6.475, "alpha": 111.15, "beta": 107, "gamma": 93.1}, "sites": [["Ca", "2i", 0.1125, 0.352, 0.2359], ["Ru", "2i", 0.3864, 0.1353, 0.7136], ["O", "2i", 0.1267, 0.3006, 0.5902], ["O", "2i", 0.2209, 0.058, 0.9002], ["O", "2i", 0.2961, 0.6467, 0.0876], ["O", "2i", 0.452, 0.7981, 0.5565]], "relaxed_in": "r²SCAN", "starting_structure": "a calculated one from the Alexandria database"}, "ground_state": {"method": "r²SCAN", "program": "dft", "energy_above_hull_meV_per_atom": 14, "magnetic_order": "antiferromagnetic"}, "notes_on_the_results": {"notes": ["They are fitted to E = −Σ J e·e over pairs of unit vectors, so a positive J favours parallel spins. There are 16 couplings, out to 7.0 Å, which take in those of longer bonds. Of the couplings, 8 are too small to tell from none, and taken as none. The fit has no separate term for 2 bonds within that reach. The fit misses the energies by 0.62 meV per spin, where those energies span 20 meV per spin. With only 7 of the couplings it misses by 0.72, so the others may be standing in for something else, and the results are rough. One of the orders lies 2.9 meV per spin below the calculated order.", "All of one atom's couplings add up to: Ru +12.8 meV. In such a sum each counts as positive where it favours this order. In the model, parallel spins lie 17 meV per spin above this order, with the structure held.", "Cooled in UppASD, the model ends in another collinear order, 2.8 meV per spin below this order. That gain is 30.3% of the cooled state's energy. In that state the Ru–Ru pairs at 3.20 Å that are parallel in this order have a mean cosine of −1.00, and the Ru–Ru pairs at 3.90 Å that are opposed in this order have a mean cosine of +1.00.", "In a classical Monte Carlo (UppASD) the cooled state orders at 43 K, against 71 K in mean field. Since that state isn't the collinear order that was calculated, neither of its temperatures is given as a value.", "The remaining notes are on the crystal's structure and ground state.", "The crystal's relaxation began in space group I4_1/a with 12 atoms in the primitive cell, and didn't keep that symmetry.", "Another structure of this formula, one from OQMD in space group Pbcn, lies 10 meV per atom below the crystal.", "Without a U, the gap in r²SCAN of a compound with moments on an open d shell can be several times too narrow.", "The ground state leaves out spin–orbit coupling, which is strong on Ru, and can change or remove the moments, and with them the order and any gap."]}, "run_times": {"this_property": ["r²SCAN single point, 25 runs (spin-polarised): from 14 s (24 atoms, 80 k-points) to 35 s (48 atoms, 36 k-points) on 16 vCPUs (AMD EPYC), summing to 9.2 min.", "UppASD, classical Heisenberg Monte Carlo temperature scan with the model's ground state (4 spins and 20 couplings per cell, supercells of some thousands of spins): 19 s on 16 vCPUs (Intel Xeon).", "Together these used 2.5 vCPU-hours."]}}